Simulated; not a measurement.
{"formula": "Pb2Cu(OH)2Cl3", "space_group": "I4_1/acd", "property": "electric field gradients and quadrupole couplings", "method": {"name": "r²SCAN+rVV10", "program": "dft", "known_error": "In our tests on 74 crystals, 83 quadrupole couplings of various elements lay typically 10% from the measured ones, and within 25% four times in five, though small ones can be far off."}, "notes": ["The gradients are for atoms at rest. Vzz is the tensor's principal value of largest size. A coupling is the size of eQVzz/h, for the isotope's tabulated quadrupole moment Q (Stone, IAEA, INDC(NDS)-0833, 2021). A site's number counts its element's sites in the structure's order.", "Spin–orbit coupling is left out, which can move the gradients at and beside Pb. In our tests it moved some heavy elements' by next to nothing, and Bi's in Bi₂Se₃ by over half.", "We haven't compared a gradient at Pb with measurement, so the known error doesn't cover it.", "Our tests had no ²H. Where water or a CH₃, NH₃ or NH₄ group turns, a measured coupling is an average, and can be far smaller.", "The remaining notes are on the crystal's structure and ground state.", "r²SCAN binds monovalent Cu in halides too weakly against divalent Cu and the metal, by 0.3 to 0.5 eV for each Cu atom in our tests against measurement. So it makes the real CuCl, CuBr and CuI unstable, and halides with less Cu too stable.", "r²SCAN+rVV10 puts Cu's and Ag's filled d levels too high, so such a compound's gap is typically 1 to 2 eV too narrow, and can close.", "With spin–orbit coupling a gap in r²SCAN+rVV10 is usually too narrow, so it needn't be nearer the real one than the gap without."], "caution": "The crystal's structure or ground state is in some doubt; see the notes after the results.", "values": {"sites": {"Pb": {"Vzz_1e21_V_per_m2": -28.0, "asymmetry": 0.07}, "Cu": {"Vzz_1e21_V_per_m2": -2.01, "asymmetry": 0.39, "Vzz_axis": "at 39° to its shortest bond (to Cl)", "isotope": "63Cu", "quadrupole_coupling_size_MHz": 10.7, "highest_NQR_line_MHz": 5.47}, "O": {"Vzz_1e21_V_per_m2": 9.72, "asymmetry": 0.07, "isotope": "17O", "quadrupole_coupling_size_MHz": 6.02, "highest_NQR_line_MHz": 1.8}, "H": {"Vzz_1e21_V_per_m2": 4.04, "asymmetry": 0.0, "isotope": "2H", "quadrupole_coupling_size_MHz": 0.279, "highest_NQR_line_MHz": 0.21}, "Cl1": {"Vzz_1e21_V_per_m2": 10.8, "asymmetry": 0.15, "isotope": "35Cl", "quadrupole_coupling_size_MHz": 21.4, "highest_NQR_line_MHz": 10.7}, "Cl2": {"Vzz_1e21_V_per_m2": 5.39, "asymmetry": 0.18, "isotope": "35Cl", "quadrupole_coupling_size_MHz": 10.6, "highest_NQR_line_MHz": 5.35}}}, "structure": {"origin_choice": 2, "cell": {"a": 13.675, "c": 15.205}, "sites": [["Pb", "32g", 0.099, 0.1491, 0.4613], ["Cu", "16f", 0.3338, 0.5838, 0.125], ["O", "32g", 0.0705, 0.1796, 0.9432], ["H", "32g", 0.1138, 0.1382, 0.9775], ["Cl", "16e", 0.22, 0, 0.25], ["Cl", "32g", 0.0017, 0.0467, 0.1218]], "relaxed_in": "r²SCAN+rVV10", "starting_structure": "a measured one from the Crystallography Open Database"}, "ground_state": {"method": "r²SCAN+rVV10", "program": "dft", "energy_above_hull_meV_per_atom": 13, "magnetic_order": "none"}, "notes_on_the_results": {"notes": ["By Löwdin's projections, Cu's d orbitals hold 9.86 electrons, and dxy + dx²−y² − (dxz + dyz)/2 − dz² is +0.01, with z along the axis of Vzz. These counts move charge from anions to cations, so they compare only between sites with like neighbours, and to about 0.03 electron. A positive imbalance makes Vzz more positive, but uneven p orbitals, which aren't counted, often outweigh it.", "The remaining notes are on the crystal's structure and ground state.", "The ground state's band edges weren't searched for again with spin–orbit coupling, so its gap with that may be too wide."]}, "run_times": {"this_property": ["r²SCAN+rVV10 single point with electric field gradients (80 atoms, 3×3×3 k-mesh): 51 s on 16 vCPUs (Intel Xeon).", "r²SCAN+rVV10 single point (80 atoms, 3×3×3 k-mesh): 95 s on 16 vCPUs (Intel Xeon).", "Together these used 39 vCPU-minutes."]}}